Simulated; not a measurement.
{"formula": "Sr4YTe5", "space_group": "I4/m", "property": "orbital make-up of the electronic states", "method": {"name": "r²SCAN+rVV10, with Löwdin's projections of the states", "program": "our DFT code", "known_error": "In our tests on 61 crystals, our DFT code and VASP agreed within 0.05 eV on a centre and 1 point on a share nine times in ten, but another choice of orbitals often changes a share by 10 to 60% of itself, and typically moves a centre by 0.1 eV, or by 0.3 for an early metal's d and 0.7 for a metal's p."}, "notes": ["Our DFT code projects the states on free atoms' orbitals, made orthogonal by Löwdin's method, and our own script averages over energy, so counts and shares are approximate.", "A shell's centre is the mean energy of the middle 80% of its filled states, over all its element's atoms, and its marks are the means around their 10% and 90% points. Its count includes its share of the bonds, so a formally empty shell has one too.", "Energies are from the Fermi level, and states are counted down to −17 eV. A shell may have gaps between its marks, so its centre is a mean and needn't be a level. Weight in a distant band can pull a mark far out, and the centre too.", "Densities of states are of both spins, and are converged to about 5%, except beside narrow peaks and in dips. Those at the Fermi level are averaged over about 0.1 eV, so beside a steep edge they take in its tail.", "The rest of the states lies in shells that aren't named, such as most elements' outer s, or in no orbital, as between the atoms. Most metals' empty p shells aren't projected on, so their neighbours' counts and shares take in part of that weight.", "The empty d shell of Sr is projected on for the shares, and not for the counts.", "The d shells of Sr and Y are wide enough to take in part of the neighbours' states, so their weight in the filled states and at the Fermi level can be too high.", "These states are calculated without spin–orbit coupling, which would split Te 5p."], "values": {"filled_shells": {"Y 4d": {"electrons_per_atom": 2.0, "centre_eV": null, "lower_mark_eV": null, "upper_mark_eV": -0.2}, "Te 5s": {"electrons_per_atom": 1.8, "centre_eV": -12.25, "lower_mark_eV": -12.5, "upper_mark_eV": -12.1}, "Te 5p": {"electrons_per_atom": 5.2, "centre_eV": -3.84, "lower_mark_eV": -4.9, "upper_mark_eV": -3.1}}, "states_at_the_fermi_level_per_eV_per_atom": 0.3, "mean_states_per_eV_per_atom_in_ranges_from_the_fermi_level": {"−1.5 to 0 eV": 0.067, "−0.3 to 0 eV": 0.22, "0 to 0.3 eV": 0.37, "0 to 1.5 eV": 0.58}, "shares_at_the_fermi_level_percent": {"Sr 4d": 46, "Y 4d": 42, "Te 5p": 7, "the rest": 5}, "states_at_the_fermi_level_per_eV_per_atom_of_its_element": {"Sr 4d": 0.34, "Y 4d": 1.25, "Te 5s": 0.002, "Te 5p": 0.042}}, "structure": {"cell": {"a": 10.327, "c": 6.536}, "sites": [["Sr", "8h", 0.1992, 0.4046, 0], ["Y", "2a", 0, 0, 0], ["Te", "2b", 0, 0, 0.5], ["Te", "8h", 0.0967, 0.7125, 0]], "relaxed_in": "r²SCAN+rVV10", "starting_structure": "a calculated one from the Alexandria database"}, "ground_state": {"method": "r²SCAN+rVV10", "program": "our DFT code", "energy_above_hull_meV_per_atom": 40, "magnetic_order": "none"}, "notes_on_the_results": {"notes": ["Part of Y 4d lies far down, among the s bands, which pull its lower mark down to −9.1 eV, and can pull its centre too, which comes out at −3.52 eV, so neither is given as a value.", "Within 1.5 eV of the Fermi level the density of states, per eV and atom and averaged over about 0.1 eV, is highest (0.84) at the upper end of that range. Unaveraged, it is under 0.002, as in a gap or a very light band, from about −2.39 to −0.64 eV."]}, "run_times": {"this_property": ["Our DFT code, r²SCAN+rVV10 single point with density of states, 2 runs (10 atoms, 7×7×7 k-mesh, 12×12×12 k-mesh for the density of states): 50 to 54 s each on 16 vCPUs (AMD EPYC).", "Of these, the runs added for the analysis of the shells (methods run: r²SCAN+rVV10) used 14 vCPU-minutes.", "Of these, the runs added for the analysis of the Fermi level (methods run: r²SCAN+rVV10) used 13 vCPU-minutes.", "A calculation may also rest on runs that weren't added for it."]}}